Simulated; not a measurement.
{"film": "amorphous AlN", "guest": "Ir", "charge": "+1", "method": "Plane-wave PAW DFT in our DFT code, at Γ, in fixed periodic cells with one added atom of the guest. Many starts were proposed by a learned potential, and r²SCAN found every structure here, with a cutoff of 330 eV, coarse grids and a held total spin. Energies are single points at those structures, with a free spin and the program's search for lower electronic states, in r²SCAN, r²SCAN+rVV10 and PBEsol at 570 eV, and in HSE06 and DD-PBE0 at 510 eV. (The cutoffs are smooth, and the program's warnings quote their upper ends, 10% higher.) Another method may prefer another site, spin or path than r²SCAN's. DD-PBE0 is PBE0 with 1/ε∞ of exact exchange, here 0.23. A full shell with a wide gap was tested for a magnetic state only in r²SCAN. There is no spin–orbit coupling, and no thermal or zero-point term. A cell's highest filled and lowest empty Kohn–Sham levels are given where they lie at the guest, shifted for its images, which can put them outside the gap.", "cells": "The film is modelled by 6 periodic cells, with no surface, which were chosen from 12 for a low energy and a wide gap. First the learned potential PET-MAD-S 1.6 quenched them from the melt at a median rate of about 100 K/ps, with springs to keep hot anions from pairing. r²SCAN, in an earlier build of our DFT code, then aged each by keeping whichever of over 100 local disturbances lowered it, and r²SCAN+rVV10 relaxed it to zero stress. This record uses 3 of them.", "check_against_measurements": "This film and charge haven't been checked. In the method's main check, which it missed, singly charged ions' barriers in SiO₂ and As₂Se₃ were about a quarter too low. Six looser comparisons were from 56% too low to 31% too high, and four disputed or doubtful measurements were missed by factors of 2 to 9.", "known_errors": "Cells' barriers scatter by a median 21% of their mean. A missed chain leaves a barrier too high, and a missed site too low. Searched twice as hard from another seed, 11 barriers under 2.8 eV moved by a mean of 7% (37% at worst). Higher ones are usually too high: 11 moved by a mean of 12% (39% at worst), mostly downwards. The RPA, at r²SCAN's structures, differed from 113 full shells' barriers by a mean of 4%, and VASP's r²SCAN from 14 barriers by 1%. In cells four times as large, 9 barriers at charge +1 moved by a mean of 1.4%, and 3 other saddles weren't found again. Real films have rarer and deeper traps, and other defects, than a few small cells do.", "film_alone": {"atoms_in_a_cell": {"Al": 54, "N": 54}, "density_g_per_cm3": 3.11, "r²SCAN_permittivity_at_Γ_as_a_median_of_three_cells": {"static": 9.71, "optical": 4.26}, "gap_at_Γ_eV": {"r²SCAN": 2.81, "r²SCAN+rVV10": 2.77, "PBEsol": 2.27, "HSE06": 3.54, "DD-PBE0": 4.12}}, "definitions": "A cell's barrier is the highest top on the lowest chain of hops found that takes the guest from its lowest site to a site at least 10 Å away, and counts from the lowest site. The search, in r²SCAN, pulled the guest from the low sites in many directions, ran elastic bands between some of them, converged the saddles that mattered, and relaxed to both sides of each. The other methods were run only at the first site and r²SCAN's one or two highest tops, so they can miss their own highest. It's that atom's own barrier, with no field and no other defect. The charge is the whole cell's, and the barrier has no correction for its images. The film's strain energy is that of its atoms as they stand, with the guest taken away, over the untouched film. Its lasting change compares the last site with the first, each emptied and relaxed. Two of the film's atoms count as bonded up to 0.33 Å over their covalent radii's sum, unless both are Si, Ge, B or P and they share two or more N, O or C neighbours. A bond is listed as broken or made only if their distance also changes by over 0.5 Å, and a metal's contacts with metals, Si or Ge aren't listed.", "this_charge's_mean_energy_over_the_stablest_at_mid-gap_eV": {"r²SCAN": 0.83, "HSE06": 0.48}, "mean_barrier_eV": {"r²SCAN": 3.62, "r²SCAN+rVV10": 3.63, "PBEsol": 3.48, "HSE06": 3.63, "DD-PBE0": 3.62}, "methods_spread_percent_of_r²SCAN's": 4, "methods_agree_on_the_cells'_order": true, "rates": {"about": "log₁₀ of the rate a second of such a move, from each method's mean barrier, with an assumed prefactor of 10¹³ a second, no field, and the film and the charge unchanged. An error of 0.2 eV is 1.5 powers of ten at 400 °C.", "100 °C": {"r²SCAN": -35.9, "r²SCAN+rVV10": -36.0, "PBEsol": -34.0, "HSE06": -36.0, "DD-PBE0": -35.9, "r²SCAN's_slowest_and_fastest_cells": [-44.2, -30.1]}, "400 °C": {"r²SCAN": -14.1, "r²SCAN+rVV10": -14.2, "PBEsol": -13.1, "HSE06": -14.2, "DD-PBE0": -14.1, "r²SCAN's_slowest_and_fastest_cells": [-18.7, -10.9]}}, "by_cell": {"cell 1": {"search": "19 paths that a learned potential proposed, 928 pulls and 38 bands met 332 sites and 113 converged saddles, in 30,895 force calls, of which the last 4,724 gained little or nothing. It had gone on from a lower site that was found after it first ended.", "barrier_eV": {"r²SCAN": 3.19, "r²SCAN+rVV10": 3.23, "PBEsol": 3.25, "HSE06": 3.2, "DD-PBE0": 3.2}, "r²SCAN": {"lowest_site": {"film's_bonds_changed": {"broken": {"Al–N": 4}, "made": {"Al–N": 4}}, "neighbours_Å": "N 2.06, N 2.09, N 2.26, Al 2.36, N 2.37, Al 2.40, Al 2.53", "guest's_Bader_charge_e": -0.44, "cell's_moment_μB": 0, "highest_filled_level": {"over_the_film's_valence_edge_eV": -0.31, "share_on_the_guest": 0.35}, "lowest_empty_level": {"over_the_film's_valence_edge_eV": 1.14, "share_on_the_guest": 0.46}, "film's_strain_energy_eV": 3.39, "atoms_within_3.6_Å_of_the_guest_xyz": "N 0.39 1.97 0.49; N -1.67 -1.19 0.40; N 2.20 0.45 -0.27; Al 1.28 0.25 -1.97; N 0.78 -0.44 2.19; Al -2.04 0.23 -1.25; Al 1.73 1.02 1.54; Al -0.58 -1.82 1.81; Al 0.29 3.01 -1.10; N 1.20 2.04 -2.52; Al -0.38 2.92 1.85; Al -2.02 -2.75 -0.72; Al -3.34 -0.47 1.10; Al -0.39 0.15 3.55; N -0.41 -3.28 -1.38"}, "highest_top": {"distance_from_the_lowest_site_Å": 1.6, "film's_bonds_changed_since_then": {"broken": {"Al–N": 4}, "made": {"Al–N": 3}}, "neighbours_Å": "N 2.10, Al 2.37, N 2.39, Al 2.42, N 2.43, N 2.50, Al 2.72, Al 2.77", "guest's_Bader_charge_e": -0.25, "cell's_moment_μB": 0, "highest_filled_level": {"over_the_film's_valence_edge_eV": 0.35, "share_on_the_guest": 0.48}, "lowest_empty_level": {"over_the_film's_valence_edge_eV": 1.71, "share_on_the_guest": 0.53}, "film's_strain_energy_eV": 2.57, "atoms_within_3.6_Å_of_the_guest_xyz": "N 1.21 1.72 -0.06; Al -0.39 1.56 -1.75; N -0.39 0.66 2.27; Al -0.02 2.08 1.24; N 0.41 -0.25 -2.38; N -0.48 -1.87 1.60; Al -1.78 -0.64 1.96; Al -0.21 -2.76 0.01; Al 2.69 0.65 0.50; Al 0.77 -0.79 2.69; N -1.65 -2.25 -1.11; N -2.95 -0.08 0.69; N 1.64 -2.49 -0.69; Al 2.16 -1.17 -1.94; N 2.47 -0.66 1.83; Al -2.82 1.52 -0.38; Al -0.88 -1.63 -2.69; N -1.48 2.92 0.48; N 3.38 0.07 -1.16; Al 2.54 -2.36 0.97"}, "hops": [{"top_eV": 3.09, "neighbours_at_the_top_Å": "N 2.17, N 2.19, Al 2.35, N 2.38, Al 2.55, Al 2.57, Al 2.63, Al 2.82", "next_site_eV": 1.66, "neighbours_there_Å": "N 2.09, N 2.20, N 2.27, Al 2.31, Al 2.69", "guest_moves_Å": 1.9, "film's_largest_move_Å": 1.1}, {"top_eV": 3.19, "neighbours_at_the_top_Å": "N 2.10, Al 2.37, N 2.39, Al 2.42, N 2.43, N 2.50, Al 2.72, Al 2.77", "next_site_eV": 0.66, "neighbours_there_Å": "N 2.08, N 2.12, N 2.15, N 2.29, Al 2.42, Al 2.44, Al 2.45", "guest_moves_Å": 3.3, "film's_largest_move_Å": 1.4, "lesser_sites_passed": 4}, {"top_eV": 3.18, "neighbours_at_the_top_Å": "N 1.83, N 2.10, Al 2.23, Al 2.38, N 2.46, Al 2.52, N 2.63", "next_site_eV": 0.89, "neighbours_there_Å": "N 2.11, N 2.12, N 2.19, Al 2.46, Al 2.46, Al 2.47, Al 2.51, N 2.60, Al 2.74", "guest_moves_Å": 4.4, "film's_largest_move_Å": 1.4, "lesser_sites_passed": 10}, {"top_eV": 2.85, "neighbours_at_the_top_Å": "N 2.07, N 2.08, N 2.13, Al 2.48, Al 2.48, Al 2.50, N 2.62, Al 2.86", "next_site_eV": 1.96, "neighbours_there_Å": "N 1.99, N 2.10, N 2.21, N 2.27, Al 2.43, Al 2.57, Al 2.60", "guest_moves_Å": 1.7, "film's_largest_move_Å": 1.0, "lesser_sites_passed": 4}, {"top_eV": 3.02, "neighbours_at_the_top_Å": "N 1.98, N 2.10, N 2.23, Al 2.42, Al 2.44, N 2.70", "next_site_eV": 1.43, "neighbours_there_Å": "N 2.06, N 2.14, N 2.25, N 2.30, Al 2.36, Al 2.36", "guest_moves_Å": 1.3, "film's_largest_move_Å": 1.4, "lesser_sites_passed": 1}, {"top_eV": 2.77, "neighbours_at_the_top_Å": "N 2.07, N 2.12, N 2.29, Al 2.37, Al 2.47, Al 2.62, Al 3.00", "next_site_eV": 2.1, "neighbours_there_Å": "N 2.15, N 2.18, N 2.20, N 2.22, Al 2.30, Al 2.51, Al 2.54", "guest_moves_Å": 2.6, "film's_largest_move_Å": 0.8, "lesser_sites_passed": 2}], "film's_bonds_changed_at_the_end": {"broken": {"Al–N": 5}, "made": {"Al–N": 4}}, "lasting_change_in_the_film_eV": -0.33}}, "cell 2": {"search": "11 paths that a learned potential proposed, 247 pulls and 11 bands met 124 sites and 30 converged saddles, in 10,357 force calls, of which the last 4,771 gained little or nothing.", "barrier_eV": {"r²SCAN": 3.42, "r²SCAN+rVV10": 3.46, "PBEsol": 3.3, "HSE06": 3.42, "DD-PBE0": 3.43}, "r²SCAN": {"lowest_site": {"film's_bonds_changed": {"broken": {"Al–N": 4}, "made": {"Al–N": 2}}, "neighbours_Å": "N 1.90, N 2.00, Al 2.46, Al 2.47, Al 2.48, N 2.65", "guest's_Bader_charge_e": -0.48, "cell's_moment_μB": 2.0, "guest's_Hirshfeld_moment_μB": 1.07, "highest_filled_level": {"over_the_film's_valence_edge_eV": -0.31, "share_on_the_guest": 0.11}, "lowest_empty_level": {"over_the_film's_valence_edge_eV": 0.75, "share_on_the_guest": 0.47}, "film's_strain_energy_eV": 3.17, "atoms_within_3.6_Å_of_the_guest_xyz": "N 0.09 0.95 -1.65; N -0.67 -0.67 1.76; Al 2.32 0.81 0.02; Al 1.48 -1.88 -0.61; Al -1.92 1.11 -1.12; N -0.55 2.34 1.10; N 2.62 -0.92 0.53; Al -0.73 1.16 2.50; Al 0.28 -0.61 -2.81; Al -2.47 -1.17 1.07; N -3.05 0.42 0.27; N 2.00 -1.37 -2.36; Al 0.99 3.21 0.71; Al -0.05 -2.16 2.69; Al 1.31 2.34 -2.25; N -2.80 -0.20 -2.19"}, "highest_top": {"distance_from_the_lowest_site_Å": 2.6, "film's_bonds_changed_since_then": {"broken": {"Al–N": 4}, "made": {"Al–N": 5}}, "neighbours_Å": "N 1.91, N 1.99, Al 2.31, Al 2.42, Al 2.53, Al 3.11", "guest's_Bader_charge_e": -0.51, "cell's_moment_μB": 0.0, "guest's_Hirshfeld_moment_μB": 0.03, "lowest_empty_level": {"over_the_film's_valence_edge_eV": 0.46, "share_on_the_guest": 0.46}, "film's_strain_energy_eV": 4.21, "atoms_within_3.6_Å_of_the_guest_xyz": "N 0.58 1.80 -0.25; N 0.19 -1.80 -0.82; Al -0.49 -0.58 -2.18; Al 0.12 0.66 2.32; Al 0.61 -2.05 1.35; Al -1.15 2.49 -0.61; Al -2.84 0.38 1.21; Al 2.47 1.86 -0.58; N 0.48 -1.00 2.97; N -2.79 -1.39 0.60; N -2.76 1.62 -0.25; N -1.68 0.75 2.66; N 0.65 0.60 -3.14; Al 2.02 -2.52 -0.92; Al 0.89 3.13 1.08; N 3.30 0.79 0.64; N -2.08 0.04 -2.79; N 2.37 -2.39 0.87; N 1.22 2.08 2.58"}, "hops": [{"top_eV": 3.42, "neighbours_at_the_top_Å": "N 1.91, N 1.99, Al 2.31, Al 2.42, Al 2.53, Al 3.11", "next_site_eV": 1.11, "neighbours_there_Å": "N 1.86, N 1.95, Al 2.36, Al 2.55", "guest_moves_Å": 2.9, "film's_largest_move_Å": 2.0, "lesser_sites_passed": 3}, {"top_eV": 3.24, "top_is": "the highest point of a pull or a band, as no saddle converged", "neighbours_at_the_top_Å": "N 1.95, N 2.09, Al 2.29, N 2.40, N 2.40, Al 2.46, Al 2.82", "next_site_eV": 1.12, "neighbours_there_Å": "N 2.00, N 2.01, N 2.35, Al 2.42, Al 2.54", "guest_moves_Å": 1.0, "film's_largest_move_Å": 1.6, "lesser_sites_passed": 2}, {"top_eV": 2.66, "neighbours_at_the_top_Å": "N 2.17, N 2.26, N 2.43, Al 2.44, Al 2.59, N 2.60, N 2.62, Al 2.63", "next_site_eV": 1.1, "neighbours_there_Å": "N 1.94, N 2.15, Al 2.37, Al 2.62, N 2.69, N 2.72, Al 3.22", "guest_moves_Å": 4.0, "film's_largest_move_Å": 1.5, "lesser_sites_passed": 3}, {"top_eV": 3.36, "neighbours_at_the_top_Å": "N 2.22, N 2.35, N 2.50, Al 2.51, N 2.53, Al 2.56, Al 2.60", "next_site_eV": 1.91, "neighbours_there_Å": "N 2.20, N 2.29, N 2.31, N 2.42, Al 2.49, Al 2.50, Al 2.67", "guest_moves_Å": 5.0, "film's_largest_move_Å": 1.3, "lesser_sites_passed": 8}, {"top_eV": 2.72, "neighbours_at_the_top_Å": "N 2.17, Al 2.48, N 2.60, N 2.63, Al 2.63, Al 2.76", "next_site_eV": 1.39, "neighbours_there_Å": "N 2.01, N 2.01, N 2.38, Al 2.41, Al 2.45", "guest_moves_Å": 3.0, "film's_largest_move_Å": 0.7, "lesser_sites_passed": 2}, {"top_eV": 3.02, "neighbours_at_the_top_Å": "N 2.10, N 2.11, N 2.27, Al 2.46, Al 2.54, Al 2.58, Al 2.61, Al 2.75, Al 2.75", "next_site_eV": 3.04, "neighbours_there_Å": "N 2.03, N 2.18, N 2.34, Al 2.39, Al 2.40, N 2.41, Al 2.54", "guest_moves_Å": 5.7, "film's_largest_move_Å": 1.6, "lesser_sites_passed": 5}], "film's_bonds_changed_at_the_end": {"broken": {"Al–N": 5}, "made": {"Al–N": 7}}, "lasting_change_in_the_film_eV": -0.14}}, "cell 3": {"search": "9 paths that a learned potential proposed, 452 pulls and 18 bands met 187 sites and 50 converged saddles, in 15,984 force calls, of which the last 4,888 gained little or nothing.", "barrier_eV": {"r²SCAN": 4.24, "r²SCAN+rVV10": 4.19, "PBEsol": 3.88, "HSE06": 4.26, "DD-PBE0": 4.24}, "r²SCAN": {"lowest_site": {"film's_bonds_changed": {"broken": {"Al–N": 3}, "made": {"Al–N": 2}}, "neighbours_Å": "N 2.04, N 2.08, N 2.12, Al 2.34, Al 2.45, Al 3.07", "guest's_Bader_charge_e": -0.38, "cell's_moment_μB": 0, "highest_filled_level": {"over_the_film's_valence_edge_eV": -0.26, "share_on_the_guest": 0.35}, "lowest_empty_level": {"over_the_film's_valence_edge_eV": 1.27, "share_on_the_guest": 0.42}, "film's_strain_energy_eV": 3.2, "atoms_within_3.6_Å_of_the_guest_xyz": "N -0.79 1.80 0.55; N 0.11 1.09 -1.76; N 1.45 -1.49 -0.45; Al -1.51 -1.44 -1.05; Al 1.28 -0.41 -2.05; Al 0.23 2.71 -0.83; Al 0.33 -2.85 0.13; Al -2.03 -1.45 1.79; Al 0.17 2.44 1.96; N -0.44 -2.55 1.79; Al -1.56 1.09 -2.56; Al -2.52 1.57 1.23; Al 2.93 -1.22 0.70; N -2.41 -0.50 -2.28; N -2.94 -1.64 0.18; N 1.91 1.93 2.30"}, "highest_top": {"distance_from_the_lowest_site_Å": 3.2, "film's_bonds_changed_since_then": {"broken": {"Al–N": 3}, "made": {"Al–N": 2}}, "neighbours_Å": "N 2.07, N 2.11, N 2.17, Al 2.37, Al 2.48, Al 2.51, Al 2.58, Al 3.01", "guest's_Bader_charge_e": -0.54, "cell's_moment_μB": 0, "highest_filled_level": {"over_the_film's_valence_edge_eV": 0.05, "share_on_the_guest": 0.46}, "lowest_empty_level": {"over_the_film's_valence_edge_eV": 0.99, "share_on_the_guest": 0.4}, "film's_strain_energy_eV": 3.45, "atoms_within_3.6_Å_of_the_guest_xyz": "N 0.51 -1.77 0.95; N 0.89 1.45 -1.26; N -1.43 0.30 1.61; Al 0.70 2.19 0.57; Al 1.59 -0.43 1.85; Al 2.23 0.05 -1.14; Al -1.24 -1.61 1.54; Al -0.89 1.22 -2.08; N -2.38 1.45 -0.78; N 1.73 -1.55 -1.77; Al 0.09 -1.54 -2.58; Al -2.07 1.99 0.97; N 1.84 1.57 1.84; Al 0.68 -3.08 -0.39; N -1.30 -0.38 -2.92; Al -3.24 -0.14 -0.09; N -2.63 -1.92 0.37; N -0.71 3.22 1.12; Al -0.91 0.74 3.34; N 0.65 -0.33 3.50"}, "hops": [{"top_eV": 4.24, "neighbours_at_the_top_Å": "N 2.07, N 2.11, N 2.17, Al 2.37, Al 2.48, Al 2.51, Al 2.58, Al 3.01", "next_site_eV": 2.51, "neighbours_there_Å": "N 2.11, N 2.14, N 2.22, N 2.37, Al 2.40, Al 2.46, Al 2.47, Al 2.61", "guest_moves_Å": 4.0, "film's_largest_move_Å": 1.5, "lesser_sites_passed": 3}, {"top_eV": 3.78, "neighbours_at_the_top_Å": "N 1.95, N 2.07, Al 2.39, Al 2.42, Al 2.46, N 2.52, Al 2.87, Al 3.04", "next_site_eV": 2.83, "neighbours_there_Å": "N 2.01, N 2.13, N 2.17, Al 2.46, Al 2.51, Al 2.51, Al 2.53, N 2.58", "guest_moves_Å": 1.5, "film's_largest_move_Å": 0.9, "lesser_sites_passed": 1}, {"top_eV": 3.43, "neighbours_at_the_top_Å": "N 1.89, N 1.92, Al 2.46, Al 2.48", "next_site_eV": 2.83, "neighbours_there_Å": "N 2.08, N 2.13, N 2.14, N 2.34, Al 2.34, Al 2.34, Al 2.43, Al 2.52", "guest_moves_Å": 2.0, "film's_largest_move_Å": 0.7, "lesser_sites_passed": 2}, {"top_eV": 4.16, "neighbours_at_the_top_Å": "N 2.03, N 2.06, N 2.25, Al 2.33, N 2.62, Al 2.85", "next_site_eV": 1.65, "neighbours_there_Å": "N 2.13, N 2.23, N 2.29, N 2.40, Al 2.42, Al 2.46, Al 2.60, Al 2.69", "guest_moves_Å": 3.2, "film's_largest_move_Å": 0.6, "lesser_sites_passed": 1}, {"top_eV": 3.37, "neighbours_at_the_top_Å": "N 1.99, N 2.20, Al 2.29, Al 2.46, Al 2.54, N 2.60, N 2.65", "next_site_eV": 1.84, "neighbours_there_Å": "N 2.06, N 2.13, N 2.14, N 2.24, Al 2.39, Al 2.50, Al 2.58", "guest_moves_Å": 3.1, "film's_largest_move_Å": 1.7, "lesser_sites_passed": 6}, {"top_eV": 4.06, "neighbours_at_the_top_Å": "N 2.10, N 2.14, Al 2.36, N 2.37, Al 2.37, Al 2.51, Al 2.54, N 2.55, N 2.58, Al 2.92", "next_site_eV": 3.67, "neighbours_there_Å": "N 2.09, N 2.23, N 2.29, Al 2.30, N 2.31, Al 2.38, Al 2.53, Al 2.63, Al 2.65", "guest_moves_Å": 1.7, "film's_largest_move_Å": 1.0, "lesser_sites_passed": 1}], "film's_bonds_changed_at_the_end": {"broken": {"Al–N": 5}, "made": {"Al–N": 6}}, "lasting_change_in_the_film_eV": 0.77}}}, "doubts": ["Some of these results are doubtful; see the notes after them."], "notes_on_the_results": {"doubts": ["At the highest top in cell 2, the state in r²SCAN, r²SCAN+rVV10, PBEsol, HSE06 and DD-PBE0 has a moment of about 0 μB, but the structure was found with 2."]}, "run_times": ["further relaxations at one charge, in r²SCAN at the searches' cutoff, in our DFT code, 3 runs (109 atoms): 49 to 137 s each on one H100.", "a stretch of the search for hops, in r²SCAN at the searches' cutoff, in our DFT code, 10 runs (109 atoms): 271 to 1,061 s each on one H100.", "searches for saddles and their ends with a learned potential, and not DFT, 8 runs (109 atoms): 238 to 515 s each on one shared H100.", "saddles from proposed paths, in r²SCAN at the searches' cutoff, in our DFT code, 4 runs (109 atoms): 54 to 400 s each on one H100.", "bands that could complete a lower chain, in r²SCAN at the searches' cutoff, in our DFT code, 4 runs (109 atoms): 20 to 62 s each on one H100.", "relaxations of the film with the guest taken out, in r²SCAN at the searches' cutoff, in our DFT code, 4 runs (108 atoms): 140 to 244 s each on 4 vCPUs (AMD EPYC 9755).", "single points in r²SCAN, with the search for lower states, in our DFT code, 13 runs (108 to 109 atoms): 55 to 644 s each on 8 vCPUs (AMD EPYC 9755).", "single points in r²SCAN, then r²SCAN+rVV10, then PBEsol, with the search for lower states, in our DFT code, 9 runs (109 atoms): 152 to 366 s each on 8 vCPUs (AMD EPYC 9755).", "single points in HSE06, then DD-PBE0, with the search for lower states, in our DFT code, 7 runs (109 atoms): 26 to 39 s each on one H100.", "single points in HSE06, then DD-PBE0, with the search for lower states, in our DFT code, 2 runs (109 atoms): 552 to 711 s each on 16 vCPUs (AMD EPYC 9755, Intel Xeon 6975P-C)."]}